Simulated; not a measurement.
{"fragment": "Al(CH3)Cl2", "formula": "AlCH3Cl2", "face": "Ni₂Al₃(10-11)", "about": "Part of a network of reactions for the thermal atomic layer deposition of Ni2Al3 on itself. The slab was cut from the crystal at rev-vdW-DF2's lattice (a = 4.023, c = 4.895 Å), and is 8.5 Å thick, with its lowest 56% of atoms held and Al outermost. In rev-vdW-DF2 it had the lowest surface energy of 27 endings of 9 low-index faces that aren't polar, each in its smallest cell, at chemical potentials midway between those of the film's equilibria with its two neighbouring solids. In rev-vdW-DF2's tests of this slab with Cl, CO and an adatom, a finer k-mesh than the energies' moved an energy of adsorption by up to 0.01 eV (0.9%), a wider cell (where the site was the same) by 0.01 eV (0.9%), and more held layers by 0.04 eV (2.9%), where the percentages are of those energies' mean size.", "method": "Plane-wave PAW DFT. rev-vdW-DF2 made the structures and vibrations, from starts that learned potentials proposed, and r²SCAN+rVV10, optB88-vdW and RPBE are single points on those structures. optB88-vdW is close kin to rev-vdW-DF2, so their agreement shows little, and RPBE has no dispersion, so it binds large fragments too weakly. A star marks what is adsorbed. Each fragment is alone in its cell on a clean face, where a film that grows is crowded and rough. Energies are electronic, with no zero-point energy unless they say so. The slab is Al60Ni30, with its lowest 50 atoms held, in a cell of 1.21 nm² by 27.5 Å, with a dipole correction. Its k-mesh is 2×2 shifted for structures and 3×3 for energies, which are extrapolated from a Gaussian smearing of 0.2 eV. Each energy had a search for lower electronic states. rev-vdW-DF2's also tested for a magnet, and the other methods have spin only where it found one. Free molecules and solids were relaxed in rev-vdW-DF2 too, in cells and meshes of their own, and each method has one cutoff for them and the slab. Atoms count as bonded within 1.22 times the sum of their covalent radii plus 0.1 Å, and hollows of different stacking aren't told apart. Wavenumbers are with the slab held still, so by the reduced mass the stretch of a bond to one of its atoms is too low, by up to about half where that atom is much the lighter.", "search": "The learned potential PET-MAD relaxed 112 starts, which were made by docking it at random sites. It then tried 64 changes to the lowest. Another learned potential relaxed 144 more starts. DFT relaxed 5 of the proposed structures.", "known_errors": ["Against 9 binding energies of H, O and small molecules on Ru, Rh and Ir, derived from measurements, the mean absolute error was 0.33 eV (29% of the mean size) in rev-vdW-DF2, 0.49 (43%) in r²SCAN+rVV10, 0.33 (29%) in optB88-vdW and 0.29 (25%) in RPBE. In rev-vdW-DF2, all of them were too strong. RPBE's error is mostly that of NH₃ and two alkanes, which it binds too weakly or not at all. In rev-vdW-DF2, 7 differences between them of over 0.2 eV (0.61 on average) were 25% off, and 100% had the right sign. So rev-vdW-DF2 missed our pass mark (0.2 eV and 25%, with differences under 50% off and 85% right in sign). Trends between faces are barely tested. No measured case had a halogen, a precursor or a large ligand, or was on Mo or a compound.", "In all 26 whole reactions that were checked against tabulated enthalpies (of metal halides, carbonyls and RuO₄), all four methods put the way from the gaseous precursor to the film too far uphill, by a mean 1.6 to 1.9 eV a molecule (47% to 57% of the mean size). Their spread doesn't show this error, and how it's shared among the steps is unknown.", "A random 75 early fragments were searched again, about three times as hard and from another seed. In rev-vdW-DF2 that found a state over 0.1 eV lower (3% of a mean formation energy) in 6 of them, by at most 0.8 eV. The larger ones among them had had about 50 to 65 starts on PET-MAD, where later ones have 112."], "first_starts_that_became_something_else_on_PET-MAD": {"Al(CH3)Cl* + Cl*": 12, "AlCl2* + CH3*": 1}, "adsorption_energy_eV": {"reaction": "Al(CH3)Cl2(g) → Al(CH3)Cl2*", "rev-vdW-DF2": -2.36, "r²SCAN+rVV10": -2.47, "optB88-vdW": -2.45, "RPBE": -1.61, "range": "0.86 eV, 39% of their mean size (0.11 eV without RPBE)", "signs": "agree"}, "formation_energy_eV": {"reaction": "Al(solid) + CH4(g) + 2 HCl(g) → Al(CH3)Cl2* + 1.5 H2(g)", "rev-vdW-DF2": -3.9, "r²SCAN+rVV10": -4.02, "optB88-vdW": -4.23, "RPBE": -3.03, "range": "1.20 eV, 32% of their mean size (0.33 eV without RPBE)", "signs": "agree"}, "desorption": {"about": "Whole, by detailed balance with an ideal gas, assuming that every collision sticks with no barrier, on 15 sites a nm². It may react sooner. The adsorbate's atoms vibrate harmonically on a rigid slab, with imaginary modes and those under 50 cm⁻¹ raised to that, which understates the entropy of what is loosely bound.", "°C": [200, 300, 400], "rev-vdW-DF2_zero_point_change_on_adsorbing_eV": 0.01, "free_energy_of_adsorption_at_10_Pa_eV": {"rev-vdW-DF2": [-1.06, -0.8, -0.54], "r²SCAN+rVV10": [-1.16, -0.9, -0.65], "optB88-vdW": [-1.14, -0.88, -0.63], "RPBE": [-0.3, -0.04, 0.21]}, "log10_rate_constant_per_s": {"rev-vdW-DF2": [-7.4, -3.2, -0.2], "r²SCAN+rVV10": [-8.5, -4.1, -1.0], "optB88-vdW": [-8.3, -3.9, -0.9], "RPBE": [0.7, 3.5, 5.4], "range": [9.2, 7.6, 6.4], "range_without_RPBE": [1.1, 0.9, 0.8]}}, "in_rev-vdW-DF2": {"bonded": "Al to 1 Al; Cl to 1 Al (×2)", "bonds_to_the_slab_Å": {"Al1–Al(s)": [2.54], "Cl6–Al(s)": [2.38], "Cl7–Al(s)": [2.38]}, "own_bonds_Å": {"Al1–C2": 1.96, "C2–H3": 1.1, "C2–H4": 1.1, "C2–H5": 1.1, "Al1–Cl6": 2.37, "Al1–Cl7": 2.37}, "bader_charge_e": -1.25, "bader_charges_e": {"Al1": 1.23, "C2": -0.71, "H3": -0.0, "H4": -0.0, "H5": 0.01, "Cl6": -0.89, "Cl7": -0.89}, "work_function_eV": {"clean": 3.87, "with_it": 4.18}, "largest_move_of_a_slab_atom_Å": 0.28, "wavenumbers_cm-1": "51 60 66 82 110 124 126 184 187 229 284 286 626 652 654 1176 1398 1400 2931 3010 3012", "poses_and_their_eV_above_it_on_the_structures_mesh": [["Al to 1 Al; Cl to 1 Al (×2)", 0.0], ["Al to 1 Al; Cl to 1 Al (×2)", 0.22], ["Al to 1 Al; Cl to 1 Al (×2)", 0.29], ["Al to 2 Al; Cl to 1 Al (×2)", 0.38], ["Al to 3 Al; Cl to 1 Al (×2)", 0.54]], "structure_Å": "Al1 0.00 0.00 2.56; C2 0.41 0.69 4.35; H3 -0.03 1.69 4.49; H4 1.50 0.79 4.48; H5 0.03 0.04 5.14; Cl6 -2.35 -0.30 2.53; Cl7 0.85 -2.21 2.53; Al(s) 0.32 0.53 0.10; Al(s) -2.55 -0.43 0.16; Al(s) 0.83 -2.45 0.16"}, "run_times": ["a search for a fragment's poses with the learned potential PET-MAD (97 atoms): 522 s on 16 vCPUs (AMD EPYC).", "relaxations with a learned potential, and not DFT (97 atoms): 28 s on one shared H100.", "rev-vdW-DF2 relaxation of a slab, 6 runs (90 to 97 atoms): 31 to 226 s each on 16 vCPUs (AMD EPYC, Intel Xeon).", "rev-vdW-DF2 single point on a slab, with a search for lower electronic states, 3 runs (90 to 97 atoms): 22 to 587 s each on 16 vCPUs (AMD EPYC, Intel Xeon).", "r²SCAN+rVV10 single point on a slab, with a search for lower electronic states, 2 runs (90 to 97 atoms): 126 to 209 s each on 16 vCPUs (AMD EPYC, Intel Xeon).", "optB88-vdW single point on a slab, with a search for lower electronic states, 2 runs (90 to 97 atoms): 67 to 123 s each on 16 vCPUs (AMD EPYC, Intel Xeon).", "RPBE single point on a slab, with a search for lower electronic states, 2 runs (90 to 97 atoms): 55 to 205 s each on 16 vCPUs (AMD EPYC, Intel Xeon).", "rev-vdW-DF2 force constants of an adsorbate by finite differences in the DFT code, 2 runs (97 atoms): 254 to 434 s each on 16 vCPUs (AMD EPYC, Intel Xeon)."]}